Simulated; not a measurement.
{"formula": "Ta2Pt9Cu", "space_group": "P4/mmm", "property": "plasma frequency and Fermi velocity", "method": {"name": "r²SCAN", "program": "The DFT code and BoltzTraP2 26.3.1", "known_error": "In our tests on 28 metals, its plasma frequencies missed the measured ones by 13% in the median and were mostly too high, most of all in the magnets Fe and FeSn, at 1.7 and 2.6 times the measured."}, "notes": ["BoltzTraP2 interpolated the bands from 300 irreducible k-points. The sums over the Fermi surface are at 300 K, without spin–orbit coupling. The plasma frequency is Drude's, unscreened. All electrons are taken to have one mean free path λ, which isn't calculated. Correlations that make electrons heavier are left out."], "values": {"plasma_frequency_eV": 2.77, "rms_fermi_velocity_1e5_m_per_s": 3.14, "resistivity_times_mean_free_path_1e-16_ohm_m2": 23.0, "lowest_plasma_frequency_eV": 2.66, "highest_plasma_frequency_eV": 2.83, "resistivity_times_mean_free_path_along_best_axis_1e-16_ohm_m2": 22.4, "resistivity_times_mean_free_path_along_worst_axis_1e-16_ohm_m2": 24.3}, "structure": {"cell": {"a": 3.957, "c": 11.689}, "sites": [["Ta", "2g", 0, 0, 0.3222], ["Pt", "1c", 0.5, 0.5, 0], ["Pt", "2e", 0, 0.5, 0.5], ["Pt", "2h", 0.5, 0.5, 0.334], ["Pt", "4i", 0, 0.5, 0.1668], ["Cu", "1a", 0, 0, 0]], "relaxed_in": "r²SCAN", "starting_structure": "a calculated one from the Alexandria database"}, "ground_state": {"method": "r²SCAN", "program": "dft", "energy_above_hull_meV_per_atom": 7, "magnetic_order": "none"}, "notes_on_the_results": {"notes": ["The plasma frequency is 2.83 eV in the ab plane and 2.66 along c, with a root mean square of 2.77. On their own k-mesh, these sums have 0.45 states per eV and atom at the Fermi level.", "The resistivity times λ is 22.4 × 10⁻¹⁶ Ω m² in the ab plane and 24.3 along c, with a harmonic mean of 23.0."]}, "run_times": {"this_property": ["r²SCAN single point with band energies (12 atoms, 256 k-points, bands at 56 k-points): 24 s on 4 vCPUs (Intel Xeon).", "r²SCAN single point with band energies, 4 runs (12 atoms, 256 k-points): from 10 s (bands at 126 k-points) to 25 s (bands at 320 k-points) on 16 vCPUs (AMD EPYC), summing to 74 s.", "BoltzTraP2, band interpolation and Boltzmann transport, 3 runs (12 atoms, 9 bands): from 3 s (56 irreducible k-points) to 5 s (300 irreducible k-points) on 4 vCPUs (Intel Xeon), summing to 12 s.", "Together these used 22 vCPU-minutes."]}}